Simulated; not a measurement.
{"formula": "CuCrO2", "space_group": "R-3m", "property": "the thermal expansion, the Grüneisen parameter, and the volume and bulk modulus when warm", "method": {"name": "quasi-harmonic phonons, starting from the crystal as relaxed in r²SCAN+U (U = 1 eV on Cr)", "program": "The DFT code; the learned potential PET-OMat", "settings": {"functional": "PBEsol", "axes": false}, "run_in": "PBEsol", "by_quantity": ["bulk modulus: PBEsol, Reuss's bound at 300 K, on the crystal relaxed again in that", "Grüneisen parameter: PBEsol, quasi-harmonic to first order, at 300 K, on the crystal relaxed again in that", "heat capacity: PBEsol, quasi-harmonic to first order, at constant pressure, with the electrons' part, if any, at 300 K, on the crystal relaxed again in that", "linear thermal expansion: PBEsol, quasi-harmonic to first order, at 300 K, on the crystal relaxed again in that; a mean over directions", "mean linear thermal expansion: PBEsol, quasi-harmonic to first order, on the crystal relaxed again in that; a mean over directions"], "in_general": "Phonons at a few wavevectors are calculated with the crystal pulled and pushed, after relaxing it in the chosen functional. Grüneisen's relation gives the expansion, at the volume of 0 K. Further anharmonicity and magnetic disorder are left out. For 50 simple crystals at 300 K, PBEsol and r²SCAN were typically 5–10% off measurement, and one time in ten a quarter off (Adachi, 2009; Corruccini and Gniewek, 1961; others). The DFT code gives the forces and stresses. Our own scripts take the compliance and the phonons by finite differences, and sum over the modes. Learned potentials, on structures that they relaxed, usually guide the choice of wavevectors and swelling.", "caveats": ["Learned potentials only chose its wavevectors and screened its stability.", "This first-order formula was chosen here over the full quasi-harmonic one because it matched measured expansions better, and this crystal may have been among those compared."]}, "values": {"mean_linear_thermal_expansion_at_300_K_by_PBEsol_in_10⁻⁶/K": 5.0, "mean_linear_thermal_expansion_from_300_to_1000_K_by_PBEsol_in_10⁻⁶/K": 6.5, "mean_Grüneisen_parameter_at_300_K_by_PBEsol": 0.68, "thermal_pressure_coefficient_at_300_K_by_PBEsol_in_MPa/K": 2.03, "Reuss_bulk_modulus_at_300_K_by_PBEsol_in_GPa": "135.6 (and 138.2 at 0 K without vibrations)", "heat_capacity_at_constant_pressure_at_300_K_by_PBEsol_in_J/(K·mol_of_atoms)": 19.0, "volume_at_300_K_with_vibrations_by_PBEsol_in_Å³_per_atom": "10.57 (and 10.47 without them)", "mean_linear_thermal_expansion_at_300_K_in_the_full_quasi-harmonic_approximation_by_PBEsol_in_10⁻⁶/K": 5.1, "share_of_the_positive_part_of_the_expansion_at_300_K_that_modes_with_a_negative_Grüneisen_parameter_cancel_by_PBEsol_in_%": 21}, "structure": {"cell": {"a": 2.972, "c": 17.095}, "sites": [["Cu", "3a", 0, 0, 0], ["Cr", "3b", 0, 0, 0.5], ["O", "6c", 0, 0, 0.1074]], "relaxed_in": "r²SCAN+U (U = 1 eV on Cr)", "starting_structure": "a measured one from the Crystallography Open Database"}, "notes_on_the_results": {"notes": ["Thermal expansion, quasi-harmonic to first order, in the DFT code with PBEsol, after relaxing the crystal again in that method, to 10.47 Å³ per atom. Its largest moment there is 2.25 μB, where r²SCAN+U gave 2.44. The phonons are frozen waves at 10 special wavevectors, in supercells of up to 24 atoms, with the crystal pulled and pushed by up to 0.8%. As a check, a set that samples the zone more coarsely (4 special wavevectors, in supercells of up to 24 atoms) gives a mean coefficient of 4.8 × 10⁻⁶/K and a mean Grüneisen parameter of 0.66. Both sets were chosen by the learned potential PET-OMat, which gives 7.0 × 10⁻⁶/K for the mean coefficient, on a structure that the potential relaxed and DFT didn't.", "At 300 K the mean linear coefficient is 5.0 × 10⁻⁶/K. The mean coefficient is 1.5 at 100 K, 3.4 at 200 K, 5.8 at 400 K, 6.3 at 500 K, 6.7 at 700 K, 7.0 at 1000 K and 7.1 at 1300 K, and averages 6.5 from 300 to 1000 K. The modes and the stiffness are kept as at 0 K, so a real crystal's coefficient usually rises further when hot.", "At 300 K the coefficient is the mean Grüneisen parameter, 0.68, times the heat capacity, 2.99 J/(K cm³), over three times the bulk modulus, 136.2 GPa by Reuss's bound, all at the volume that zero-point motion gives at 0 K. The first two multiply to the thermal pressure coefficient, by which the pressure rises at fixed volume: 2.03 MPa/K. The full quasi-harmonic approximation, which lets the crystal soften as it swells and here, as a simplification, takes each frequency as a straight line in the strain, gives 5.1 × 10⁻⁶/K, and in insulators tends to overshoot.", "The lower half of the modes, at 184 cm⁻¹ on average and with 48% of their kinetic energy on Cu, have a Grüneisen parameter of 0.37, and add 1.6 × 10⁻⁶/K to the mean coefficient. For the upper half (538 cm⁻¹, 86% on O) those are 1.17 and 3.3. In the coarser set of wavevectors the parameters differ from these by up to 0.04, and the frequencies by up to 1%.", "Modes with a negative Grüneisen parameter, which stiffen as the crystal swells, take 1.3 × 10⁻⁶/K from the mean coefficient, which is 21% of what the rest adds. In the coarser set that share is 22%. They lie at 171 cm⁻¹ on average, with 50% of their kinetic energy on Cr.", "Zero-point motion changes the static crystal's volume by +0.69%, and warming to 300 K by a further +0.23%, which makes 10.57 Å³ per atom. That takes the bulk modulus from the static crystal's 138.2 GPa to 135.6. The heat capacity at 300 K is 18.9 J/(K·mol of atoms) at constant volume, and 19.0 at constant pressure.", "The calculated modes' frequencies follow, in cm⁻¹ at the volume of 0 K, with each one's Grüneisen parameter under an even pressure in brackets. At q = (1/6, 1/6, 0), which stands for 7.4% of the zone: 84 (0.18), 95 (0.89), 116 (0.28), 176 (−0.59), 299 (0.72), 316 (0.91), 439 (1.38), 471 (1.01), 492 (1.24), 558 (0.90), 644 (1.03), 657 (1.22). At q = (1/6, 1/6, 1), which stands for 14.8% of the zone: 83 (0.98), 103 (0.38), 161 (−0.58), 183 (0.43), 260 (0.63), 323 (1.04), 446 (1.24), 476 (1.21), 488 (1.08), 543 (0.99), 626 (1.17), 680 (1.05). At q = (1/3, 1/6, 2/3), which stands for 14.8% of the zone: 90 (2.62), 103 (0.94), 168 (−1.85), 232 (0.23), 265 (0.67), 329 (0.09), 436 (1.47), 479 (1.20), 489 (1.41), 526 (0.88), 629 (1.17), 649 (1.10). At q = (1/6, 1/3, 1/3), which stands for 14.8% of the zone: 85 (2.29), 103 (1.28), 181 (0.33), 222 (−1.74), 261 (0.60), 342 (0.51), 433 (1.47), 475 (1.30), 495 (1.37), 527 (0.85), 613 (1.09), 662 (1.16). At q = (1/6, 1/3, 4/3), which stands for 14.8% of the zone: 82 (3.22), 101 (0.28), 163 (−2.60), 230 (0.13), 263 (0.66), 351 (0.48), 436 (1.40), 481 (1.25), 494 (1.42), 520 (0.88), 605 (1.10), 668 (1.13). At q = (0, 1/6, 1/3), which stands for 7.4% of the zone: 61 (−0.05), 61 (0.42), 108 (0.80), 150 (−0.31), 173 (−0.17), 347 (1.11), 443 (1.01), 453 (1.06), 472 (1.24), 571 (0.77), 656 (1.06), 671 (1.10). At q = (1/6, 0, 2/3), which stands for 7.4% of the zone: 75 (0.83), 78 (−0.09), 132 (−0.62), 134 (0.50), 179 (0.23), 331 (1.08), 446 (1.11), 453 (1.02), 469 (1.17), 565 (0.90), 645 (1.06), 689 (1.03). At q = (0, 1/6, 4/3), which stands for 7.4% of the zone: 86 (−0.87), 100 (0.53), 122 (−0.16), 124 (−0.50), 236 (0.92), 278 (1.05), 455 (1.00), 461 (1.26), 464 (0.96), 533 (1.04), 648 (1.12), 696 (0.94). At q = (0, 1/2, 1), which stands for 3.7% of the zone: 85 (4.59), 97 (−0.31), 139 (−4.23), 177 (−1.73), 254 (0.40), 355 (−0.07), 434 (1.35), 472 (1.43), 480 (1.33), 505 (1.09), 615 (1.01), 657 (1.09). At q = (1/2, 0, 0), which stands for 7.4% of the zone: 92 (3.98), 106 (0.32), 164 (−2.46), 196 (−0.35), 249 (0.56), 314 (−1.02), 445 (1.30), 458 (1.54), 471 (1.39), 519 (1.00), 619 (1.05), 657 (1.07). Here q is in the reciprocal axes of the conventional cell.", "In DFT the crystal is stable at the wavevectors that were calculated, near the volume that zero-point motion gives it, and hasn't been tested elsewhere. It is stable throughout the zone in the learned potential PET-OMat, on a structure that the potential relaxed and DFT didn't. Left out are defects, melting and other changes of phase, and any anharmonicity beyond the modes' shift with strain. The spins keep their order at 0 K, so what its loss does to the volume, which makes Invar and other magnets shrink, is left out too."]}, "run_times": {"this_calculation": ["PBEsol single point, 30 runs (8 atoms, spin-polarised): from 3 s (100 k-points) to 86 s (300 k-points) on 4 vCPUs, summing to 13 min.", "PBEsol single point, 88 runs (24 atoms, spin-polarised): from 31 s to 2.2 min (both of those: 96 k-points) on 16 vCPUs, summing to 84 min.", "PBEsol relaxation (8 atoms, 100 k-points, spin-polarised, 6 steps): 36 s on 4 vCPUs (Intel Xeon).", "The learned potential PET-OMat, relaxation, and quasi-harmonic phonons in supercells (4-atom unit cell): 22 s on 4 vCPUs (Intel Xeon).", "Together these used 23 vCPU-hours."]}}